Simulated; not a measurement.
{"title": "First ligand exchange, on β-Si₃N₄(0001) with 6.0 NH₂ and 6.0 NH per nm²: SiH₂(NEt₂)₂ binds at N–H and loses NEt₂ as HNEt₂", "sort": "first ligand exchange", "process": "Steps of this sort occur in a precursor's half-cycle of atomic layer deposition. These molecules and this surface are one of many combinations that were calculated for comparison, and need not be a working process.", "equation": "N–H* + SiH₂(NEt₂)₂ → N–SiH₂(NEt₂)* + HNEt₂", "notation": "A star marks what is bound to the surface. NEt₂ is diethylamido.", "surface": "β-Si₃N₄(0001) with 6.0 NH₂ and 6.0 NH per nm²", "molecules": ["SiH₂(NEt₂)₂, bis(diethylamino)silane (BDEAS)", "HNEt₂, diethylamine"], "series": [{"series": "on several surfaces: SiH₂(NEt₂)₂ binds at X–H and loses NEt₂ as HNEt₂", "what_changes": "the surface", "here": "β-Si₃N₄(0001) with 6.0 NH₂ and 6.0 NH per nm²"}, {"series": "on β-Si₃N₄(0001) with 6.0 NH₂ and 6.0 NH per nm²: SiH₂L₂ binds at N–H and loses L as HL", "what_changes": "the ligand L", "here": "NEt₂"}, {"series": "on β-Si₃N₄(0001) with 6.0 NH₂ and 6.0 NH per nm²: a precursor of Si binds at N–H and loses NEt₂ as HNEt₂", "what_changes": "the rest of the precursor", "here": "SiH₂(NEt₂)₂"}, {"series": "on β-Si₃N₄(0001) with 6.0 NH₂ and 6.0 NH per nm²: SiH₂(NEt₂)₂ binds at N–H and loses L as HL", "what_changes": "which ligand L reacts", "here": "NEt₂"}, {"series": "on β-Si₃N₄(0001) with 6.0 NH₂ and 6.0 NH per nm²: SiH₂(NEt₂)₂ loses one NEt₂ after another, the first as it arrives from the gas", "what_changes": "the number of ligands already lost", "here": 0}], "method": {"slab": "The slab was cut from the bulk crystal, with five atomic planes. Its lowest layers are held at the bulk's places, and their cut bonds are capped with H. Its top was annealed with the learned potential PET-MAD-S 1.6, and r²SCAN+rVV10 then chose among several forms. The cell has r²SCAN+rVV10's own lattice constants. The crystal's own narrow channels run straight through the slab, to its held back. For this record DFT relaxed all but the 60 held atoms of the slab's 159 (Si₄₅N₆₉H₄₅), in a periodic cell of 13.16 by 13.16 Å at 120° (1.50 nm²) that is 30 Å high.", "dft": "Plane-wave PAW DFT in our DFT code, with a cutoff of 510 eV (around which the plane waves fade out), the Γ point alone, Gaussian smearing of 0.01 eV and a dipole correction. Each gas is one molecule in a box, at the same cutoff. Structures were converged on r²SCAN+rVV10's own forces, to 0.03 eV/Å unless a doubt says otherwise, by our optimiser, in which a learned potential only chooses the next point. Each energy is then a single point with a search for lower electronic states, magnetic ones included. The values in HSE06-D3(BJ), rev-vdW-DF2, RPBE and ωB97M-V are such single points on r²SCAN+rVV10's structures, and not those methods' own minima or saddles. RPBE has no dispersion term, so can put a state that dispersion binds, as it does a large adsorbed molecule, far too high.", "search": "Paths were searched with the potential PET-MAD (PET-MAD-S 1.6, learned from r²SCAN without spin), with D3(BJ) added. From 8 choices of reacting atoms it relaxed 275 poses with the bonds half made, tried to climb from 33 of them to saddles, and drove the bonds from 20 other starts, and found 35 paths, repeats included. The choices were of these sorts: at an NH₂ bonded to one Si, with that group's own hydrogen; at an NH bonded to two Si, with that group's own hydrogen; at an NH₂ bonded to one Si, whose proton is passed on by an NH bonded to two Si; at an NH bonded to two Si, whose proton is passed on by an NH₂ bonded to one Si. A second learned potential made 184 further searches for saddles and relaxed 200 poses of the adsorbed gas. The path that is given began as the second potential's proposal. 6 of the lowest paths were then tried in DFT. The record gives one that runs downhill from the gas if there is one, and otherwise the lowest, preferring those without side reactions. Each saddle has a negative curvature in DFT, and was followed down on both sides. A lower path, or another reaction altogether, may exist. Any barrier between the gas and the path's start wasn't searched for in DFT.", "clusters": "A value “on a cluster” is the slab's in ωB97M-V, plus the named method's less ωB97M-V's on C8H27N3Si2, which is cut from each structure around the reacting atoms, with H on its 3 cut bonds. A gas is its own cluster. Those runs are our DFT code's, all-electron and scalar-relativistic, with the functionals in x2c-TZVPPall with added diffuse functions, and with no counterpoise correction. CCSD(T) is on restricted Hartree–Fock orbitals, with a frozen core and frozen natural orbitals, in x2c-TZVPPall, and MP2 adds the step to x2c-QZVPPall with diffuse functions, without extrapolating. Whatever the cluster leaves out, such as most of a molecule's binding by dispersion, stays the hybrid's. As a test of the cut, the change from r²SCAN+rVV10 to ωB97M-V in the barrier differs by 0.01 eV between cluster and slab, or 1% of that value.", "zero_point_terms": "They are harmonic, from the vibrations of 15 atoms at and around the reacting bonds, with all the others held. Each is for r²SCAN+rVV10's own states, and needn't suit a method whose value is between others. None is given for a value whose free molecule isn't wholly among those atoms.", "warnings": "The optimiser's points go through the program's interface for dynamics, which can warn of a trajectory's energy whenever the search jumps to an unrelated structure. A real change of electronic state at a given structure shows against its single point, and is then listed as a doubt."}, "known_errors": ["This sort of step missed our check against measurements. Against 4 measured apparent activation energies, of silanes with silica's OH and of water with Al–CH₃, with zero-point terms added, r²SCAN+rVV10 was off by 0.27 eV on average (31% of their mean size), and too low in 2. On the same structures the error was 0.26 eV (30%) in HSE06-D3(BJ), 0.28 eV (33%) in rev-vdW-DF2, 0.48 eV (56%) in RPBE. Of 5 differences over 0.3 eV between those cases, r²SCAN+rVV10 had the right sign in 3, and was off by 0.45 eV (55%) on average. One reference was measured in supercritical CO₂, and one is our slope through two measured rates. No barrier of a metal precursor, or on a nitride, was checked. As a rough test of energies, one molecule's ligand exchanges in r²SCAN+rVV10 released this share of a whole cycle's measured heat, which includes the film's condensation: 72% for Al₂O₃.", "In 97 random steps of this kind, searched with one potential, a second search with twice the tries found a path more than 0.1 eV lower, or one with no barrier, in 16, where barriers averaged 0.9 eV. Three slower ones hadn't ended, and neither search can find a mechanism that wasn't among its routes.", "On our structures, mostly of non-metals, VASP's single points repeated 133 of r²SCAN+rVV10's barriers to 0.008 eV on average (1% of their mean size), and 159 reaction energies to 0.012 eV (1%). A finer k-mesh moved such values by under 0.01 eV on average (under 1%), and by 0.17 eV at most.", "Energies are electronic ones, extrapolated to no smearing, with no zero-point, thermal or entropy terms and no spin–orbit coupling. They hold for this slab and coverage, and the slab's size wasn't varied for this case."], "reacting_bonds": {"site_and_mechanism": "at an NH₂ bonded to one Si, with that group's own hydrogen", "bonds_to_form": ["H137–N180", "Si160–N134"], "bonds_to_break": ["N134–H137"], "bonds_free_to_break_or_stay": ["Si160–N180"]}, "outcome": "One saddle was found on the path.", "values": [{"quantity": "barrier", "definition": "The energy of the saddle less that of the adsorbed complex. The path itself starts 0.16 eV above the latter, and no barrier between those two was calculated. In RPBE, another of the path's saddles or minima gives a larger value, which is the one given.", "eV": {"r²SCAN+rVV10": 1.25, "CCSD(T) on a cluster": 1.4, "HSE06-D3(BJ)": 1.22, "rev-vdW-DF2": 1.21, "RPBE": 1.68, "ωB97M-V": 1.45}, "agreement": "The slab's 4 methods with dispersion span 0.24 eV, or 19% of r²SCAN+rVV10's value.", "zero_point_term_to_add_eV": {"r²SCAN+rVV10": -0.06}}, {"quantity": "saddle's energy from the gas", "definition": "The energy of the saddle less that of the reactants apart. It's negative where the saddle lies below the gas's level.", "eV": {"r²SCAN+rVV10": 0.52, "CCSD(T) on a cluster": 0.6, "HSE06-D3(BJ)": 0.44, "rev-vdW-DF2": 0.58, "RPBE": 2.04, "ωB97M-V": 0.65}, "agreement": "The slab's 4 methods with dispersion agree on the sign, and span 0.21 eV, or 40% of r²SCAN+rVV10's value. RPBE, without dispersion, has the same sign as r²SCAN+rVV10."}, {"quantity": "reverse barrier", "definition": "The energy of the saddle less that of the path's end.", "eV": {"r²SCAN+rVV10": 1.31, "CCSD(T) on a cluster": 1.46, "HSE06-D3(BJ)": 1.38, "rev-vdW-DF2": 1.28, "RPBE": 1.7, "ωB97M-V": 1.49}, "agreement": "The slab's 4 methods with dispersion span 0.21 eV, or 16% of r²SCAN+rVV10's value.", "zero_point_term_to_add_eV": {"r²SCAN+rVV10": -0.08}}, {"quantity": "largest rise", "definition": "Each method's own largest rise from one state to a later one, between the reactants and the products, among the states that it calculated. In r²SCAN+rVV10 it's from the adsorbed complex to the saddle.", "eV": {"r²SCAN+rVV10": 1.25, "CCSD(T) on a cluster": 1.4, "HSE06-D3(BJ)": 1.22, "rev-vdW-DF2": 1.21, "RPBE": 2.04, "ωB97M-V": 1.45}, "agreement": "The slab's 4 methods with dispersion span 0.24 eV, or 19% of r²SCAN+rVV10's value.", "zero_point_term_to_add_eV": {"r²SCAN+rVV10": -0.06}}, {"quantity": "adsorption energy", "definition": "The energy of the adsorbed complex less that of the reactants apart. It's negative where the gas binds, before it reacts. Places near the reacting sites were searched, and DFT also began from the lowest pose of a separate search over the whole face.", "eV": {"r²SCAN+rVV10": -0.74, "CCSD(T) on a cluster": -0.8, "HSE06-D3(BJ)": -0.78, "rev-vdW-DF2": -0.62, "RPBE": 0.48, "ωB97M-V": -0.8}, "agreement": "The slab's 4 methods with dispersion agree on the sign, and span 0.18 eV, or 24% of r²SCAN+rVV10's value. RPBE, without dispersion, has the opposite sign to r²SCAN+rVV10."}, {"quantity": "reaction energy", "definition": "The energy of the products apart less that of the reactants apart. It's negative where the step releases energy. The surface after was relaxed from this path's end, and may not be in its lowest form.", "eV": {"r²SCAN+rVV10": -0.46, "CCSD(T) on a cluster": -0.51, "HSE06-D3(BJ)": -0.58, "rev-vdW-DF2": -0.4, "RPBE": 0.0, "ωB97M-V": -0.49}, "agreement": "The slab's 4 methods with dispersion agree on the sign, and span 0.18 eV, or 39% of r²SCAN+rVV10's value."}, {"quantity": "reaction energy to the lowest product found", "definition": "The same equation's energy, to the lowest product of a separate search over sites and conformers, which a learned potential proposed and DFT relaxed. No path to that product was calculated. This case's series take this value. Its route or site, before it relaxed: at an NH₂ bonded to one Si, with that group's own hydrogen. In it N134 is bonded to H140, Si160 and Si86; Si160 is bonded to H161, H162, N134 and N165.", "eV": {"r²SCAN+rVV10": -0.53, "HSE06-D3(BJ)": -0.62, "rev-vdW-DF2": -0.43, "RPBE": 0.02, "ωB97M-V": -0.56}, "agreement": "The slab's 4 methods with dispersion agree on the sign, and span 0.19 eV, or 36% of r²SCAN+rVV10's value."}, {"quantity": "reaction energy before anything leaves", "definition": "The energy of the path's end less that of the reactants apart.", "eV": {"r²SCAN+rVV10": -0.8, "CCSD(T) on a cluster": -0.86, "HSE06-D3(BJ)": -0.95, "rev-vdW-DF2": -0.7, "RPBE": 0.33, "ωB97M-V": -0.85}, "agreement": "The slab's 4 methods with dispersion agree on the sign, and span 0.25 eV, or 31% of r²SCAN+rVV10's value. RPBE, without dispersion, has the opposite sign to r²SCAN+rVV10."}, {"quantity": "desorption energy of what leaves", "definition": "The energy of the products apart less that of the path's end. It includes the surface's relaxation afterwards, and no barrier to it was searched for.", "eV": {"r²SCAN+rVV10": 0.33, "CCSD(T) on a cluster": 0.35, "HSE06-D3(BJ)": 0.36, "rev-vdW-DF2": 0.29, "RPBE": -0.34, "ωB97M-V": 0.36}, "agreement": "The slab's 4 methods with dispersion agree on the sign, and span 0.07 eV, or 21% of r²SCAN+rVV10's value. RPBE, without dispersion, has the opposite sign to r²SCAN+rVV10."}], "rate_constants": {"about": "log₁₀ of rates in s⁻¹ over one saddle at one site, by harmonic transition-state theory. Each takes its method's energies, and r²SCAN+rVV10's quantum vibrations of the atoms that the zero-point terms cover, with those under 50 cm⁻¹ raised to that. The spread is that of the methods with dispersion. It isn't the whole error, since tunnelling, other paths, anharmonic motion and the other atoms' entropy are left out. None is given where a barrier is too low for the theory, or from a molecule that the method binds by under 3kT. They haven't been checked against measurements, and aren't rates of growth or etching.", "tables": [{"of": "From the adsorbed complex over the saddle. The molecule can desorb instead, so this doesn't rank gases by how readily they react. In RPBE another saddle or minimum gives a larger rise, so there the step is probably slower.", "rates": [{"celsius": 100, "log10_per_second": {"r²SCAN+rVV10": -3.9, "CCSD(T) on a cluster": -5.8, "HSE06-D3(BJ)": -3.4, "rev-vdW-DF2": -3.3, "RPBE": null, "ωB97M-V": -6.5}, "spread_in_decades": 3.2}, {"celsius": 200, "log10_per_second": {"r²SCAN+rVV10": -0.5, "CCSD(T) on a cluster": -2.1, "HSE06-D3(BJ)": -0.1, "rev-vdW-DF2": -0.1, "RPBE": null, "ωB97M-V": -2.6}, "spread_in_decades": 2.5}, {"celsius": 300, "log10_per_second": {"r²SCAN+rVV10": 1.6, "CCSD(T) on a cluster": 0.4, "HSE06-D3(BJ)": 2.0, "rev-vdW-DF2": 2.0, "RPBE": null, "ωB97M-V": -0.1}, "spread_in_decades": 2.1}, {"celsius": 400, "log10_per_second": {"r²SCAN+rVV10": 3.1, "CCSD(T) on a cluster": 2.1, "HSE06-D3(BJ)": 3.4, "rev-vdW-DF2": 3.5, "RPBE": null, "ωB97M-V": 1.7}, "spread_in_decades": 1.8}]}, {"of": "Backwards from the path's end over the saddle. The molecule can desorb instead, so this doesn't rank gases by how readily they react.", "rates": [{"celsius": 100, "log10_per_second": {"r²SCAN+rVV10": -4.3, "CCSD(T) on a cluster": -6.3, "HSE06-D3(BJ)": -5.3, "rev-vdW-DF2": -3.9, "RPBE": null, "ωB97M-V": -6.7}, "spread_in_decades": 2.8}, {"celsius": 200, "log10_per_second": {"r²SCAN+rVV10": -0.8, "CCSD(T) on a cluster": -2.3, "HSE06-D3(BJ)": -1.6, "rev-vdW-DF2": -0.5, "RPBE": null, "ωB97M-V": -2.7}, "spread_in_decades": 2.2}, {"celsius": 300, "log10_per_second": {"r²SCAN+rVV10": 1.4, "CCSD(T) on a cluster": 0.2, "HSE06-D3(BJ)": 0.8, "rev-vdW-DF2": 1.7, "RPBE": null, "ωB97M-V": -0.1}, "spread_in_decades": 1.8}, {"celsius": 400, "log10_per_second": {"r²SCAN+rVV10": 3.0, "CCSD(T) on a cluster": 2.0, "HSE06-D3(BJ)": 2.5, "rev-vdW-DF2": 3.3, "RPBE": null, "ωB97M-V": 1.7}, "spread_in_decades": 1.6}]}]}, "states": {"about": "All of these are r²SCAN+rVV10's, unless a key names another method. An atom's number is its place in the cell, and a bonded neighbour is any atom within about 1.3 times the sum of the covalent radii, which at a saddle can be a mere contact. Energies count from the surface before the step, with any arriving gas far away. An imaginary wavenumber is from DFT's curvature along a direction that the optimiser's model gave, so its size is a lower limit. Stiff vibrations are the harmonic ones above 1300 cm⁻¹, of the atoms around the reacting bonds alone. A slab's gap and edges are those of the whole thin slab at its k-points, surface states and underside included, so they aren't the material's own. Where a molecule has no bound empty level, its LUMO is a state of its box. The dipole is the whole cell's, and is positive where its positive end is on top.", "in_order": [{"state": "the surface before the step", "is": "a minimum", "lengths_Å": {"N134–H137": 1.01}, "stiff_vibrations_per_cm": [1536, 3524, 3626], "bonded_neighbours_Å": {"N134": "H140 1.01, H137 1.01, Si86 1.73", "H137": "N134 1.01"}, "bader_charges_e": {"N134": -1.57, "H137": 0.36}, "gap_eV": {"r²SCAN+rVV10": 3.73, "HSE06-D3(BJ)": 4.21}, "band_edges_from_the_vacuum_eV": {"r²SCAN+rVV10": {"highest_filled": -4.25, "lowest_empty": -0.52}, "HSE06-D3(BJ)": {"highest_filled": -4.84, "lowest_empty": -0.63}}, "dipole_e_Å": 0.76}, {"state": "the arriving gas", "is": "a molecule of SiC₈H₂₂N₂", "lengths_Å": {"Si160–N180": 1.71}, "bonded_neighbours_Å": {"Si160": "H161 1.49, H162 1.49, N165 1.71, N180 1.71", "N180": "C179 1.45, C181 1.46, Si160 1.71"}, "bader_charges_e": {"Si160": 3.02, "N180": -1.55}, "homo_lumo_gap_eV": {"r²SCAN+rVV10": 4.79, "HSE06-D3(BJ)": 5.14}}, {"state": "the adsorbed complex", "is": "a minimum off the path, the lowest that was found with the gas whole, which may lie at another site", "energy_eV": -0.74, "lengths_Å": {"Si160–N180": 1.71, "N165–H137": 2.35, "C166–H137": 2.58}, "bonded_neighbours_Å": {"H137": "N134 1.01", "Si160": "H161 1.49, H162 1.50, N180 1.71, N165 1.72", "N165": "C164 1.46, C166 1.46, Si160 1.72", "C166": "H174 1.09, H173 1.10, N165 1.46, C167 1.53", "N180": "C179 1.46, C181 1.46, Si160 1.71"}, "bader_charges_e": {"H137": 0.39, "Si160": 3.02, "N165": -1.54, "C166": 0.4, "N180": -1.55, "sum over the atoms from the gas": -0.01}, "gap_eV": {"r²SCAN+rVV10": 3.64, "HSE06-D3(BJ)": 4.1}, "dipole_e_Å": 0.74}, {"state": "the path's start", "is": "a minimum", "energy_eV": -0.58, "lengths_Å": {"H137–N180": 2.62, "Si160–N134": 3.47, "N134–H137": 1.01, "Si160–N180": 1.72}, "bonded_neighbours_Å": {"N134": "H140 1.01, H137 1.01, Si86 1.73", "H137": "N134 1.01", "Si160": "H161 1.49, H162 1.49, N165 1.71, N180 1.72", "N180": "C181 1.46, C179 1.46, Si160 1.72"}, "bader_charges_e": {"N134": -1.58, "H137": 0.37, "Si160": 3.01, "N180": -1.54, "sum over the atoms from the gas": 0.0}, "gap_eV": {"r²SCAN+rVV10": 3.51, "HSE06-D3(BJ)": 3.95}, "dipole_e_Å": 0.9}, {"state": "the saddle", "is": "a saddle", "energy_eV": 0.52, "lengths_Å": {"H137–N180": 1.35, "Si160–N134": 1.9, "N134–H137": 1.31, "Si160–N180": 1.92}, "angles_deg": {"N134–H137–N180": 137, "Si160–N180–H137": 69, "H137–N134–Si160": 71, "N180–Si160–N134": 81}, "imaginary_wavenumber_per_cm": 1380, "bonded_neighbours_Å": {"N134": "H140 1.03, H137 1.31, Si86 1.75, Si160 1.90", "H137": "N134 1.31, N180 1.35", "Si160": "H161 1.52, H162 1.52, N165 1.76, N134 1.90, N180 1.92", "N180": "H137 1.35, C181 1.47, C179 1.47, Si160 1.92"}, "bader_charges_e": {"N134": -1.88, "H137": 0.47, "Si160": 3.0, "N180": -1.36}, "gap_eV": {"r²SCAN+rVV10": 3.77, "HSE06-D3(BJ)": 4.25}, "dipole_e_Å": 0.56}, {"state": "the path's end", "is": "a minimum", "energy_eV": -0.8, "lengths_Å": {"H137–N180": 1.02, "Si160–N134": 1.71, "N134–H137": 5.05, "Si160–N180": 4.4}, "bonded_neighbours_Å": {"N134": "H140 1.02, Si160 1.71, Si86 1.72", "H137": "N180 1.02", "Si160": "H162 1.49, H161 1.49, N134 1.71, N165 1.72", "N180": "H137 1.02, C179 1.46, C181 1.46"}, "bader_charges_e": {"N134": -2.05, "H137": 0.34, "Si160": 3.02, "N180": -1.04}, "gap_eV": {"r²SCAN+rVV10": 3.74, "HSE06-D3(BJ)": 4.24}, "dipole_e_Å": 0.59}, {"state": "the surface after the step", "is": "a minimum", "lengths_Å": {"Si160–N134": 1.71}, "stiff_vibrations_per_cm": [2160, 2200, 3347], "bonded_neighbours_Å": {"N134": "H140 1.02, Si160 1.71, Si86 1.73", "Si160": "H162 1.49, H161 1.49, N134 1.71, N165 1.73"}, "bader_charges_e": {"N134": -2.05, "Si160": 3.02}, "gap_eV": {"r²SCAN+rVV10": 3.79, "HSE06-D3(BJ)": 4.26}, "band_edges_from_the_vacuum_eV": {"r²SCAN+rVV10": {"highest_filled": -4.43, "lowest_empty": -0.64}, "HSE06-D3(BJ)": {"highest_filled": -5.02, "lowest_empty": -0.76}}, "dipole_e_Å": 0.61}, {"state": "the leaving gas", "is": "a molecule of C₄H₁₁N", "lengths_Å": {"H137–N180": 1.02}, "bonded_neighbours_Å": {"H137": "N180 1.02", "N180": "H137 1.02, C179 1.45, C181 1.46"}, "bader_charges_e": {"H137": 0.33, "N180": -1.04}, "homo_lumo_gap_eV": {"r²SCAN+rVV10": 5.15, "HSE06-D3(BJ)": 5.58}}]}, "structures": {"about": "Positions in Å of the reacting groups and the atoms that hold them, with the vacuum along +z. The slab is periodic in its plane, so two bonded atoms may be printed a cell apart. The minima and saddles are r²SCAN+rVV10's.", "the path's start": "Si86 1.54 9.80 13.02; N134 2.14 8.96 14.40; H137 2.10 9.46 15.27; H140 1.83 8.00 14.51; Si160 0.00 9.07 17.12; H161 -0.33 7.77 16.48; H162 -0.07 10.20 16.16; C163 -0.76 9.01 20.71; C164 -1.47 8.64 19.41; N165 -1.15 9.53 18.31; C166 -1.93 10.76 18.24; C167 -3.28 10.60 17.55; H168 0.32 8.93 20.58; H169 -1.00 10.03 21.01; H170 -1.07 8.35 21.53; H171 -1.19 7.61 19.13; H172 -2.56 8.62 19.57; H173 -2.07 11.15 19.25; H174 -1.34 11.51 17.70; H175 -3.87 9.80 18.02; H176 -3.14 10.35 16.49; H177 -3.86 11.52 17.61; C178 2.54 6.70 18.67; C179 2.36 7.61 17.46; N180 1.58 8.80 17.75; C181 2.29 9.88 18.41; C182 3.11 10.74 17.46; H183 1.57 6.34 19.02; H184 3.03 7.23 19.50; H185 3.16 5.84 18.42; H186 3.34 7.89 17.05; H187 1.86 7.05 16.66; H188 1.56 10.51 18.93; H189 2.94 9.47 19.19; H190 3.84 10.14 16.90; H191 2.46 11.24 16.74; H192 3.66 11.52 18.00", "the saddle": "Si86 1.52 9.83 13.03; N134 1.93 8.93 14.47; H137 2.93 9.15 15.29; H140 1.89 7.93 14.23; Si160 1.27 9.16 16.23; H161 1.12 7.65 16.38; H162 1.44 10.66 16.10; C163 -0.72 7.92 19.04; C164 -1.04 8.29 17.60; N165 -0.25 9.40 17.08; C166 -0.74 10.71 17.51; C167 -2.00 11.19 16.78; H168 0.33 7.60 19.11; H169 -0.86 8.76 19.72; H170 -1.35 7.10 19.38; H171 -0.88 7.42 16.95; H172 -2.11 8.54 17.52; H173 -0.94 10.70 18.59; H174 0.06 11.44 17.35; H175 -2.85 10.52 16.94; H176 -1.83 11.27 15.71; H177 -2.29 12.18 17.16; C178 3.65 7.24 18.24; C179 3.75 7.76 16.82; N180 3.15 9.09 16.62; C181 3.71 10.15 17.45; C182 5.20 10.40 17.24; H183 2.61 7.24 18.58; H184 4.24 7.84 18.94; H185 4.03 6.22 18.30; H186 4.80 7.79 16.49; H187 3.24 7.08 16.14; H188 3.15 11.06 17.24; H189 3.53 9.92 18.51; H190 5.80 9.52 17.47; H191 5.39 10.70 16.21; H192 5.53 11.21 17.90", "the path's end": "Si86 1.52 9.81 13.02; N134 2.01 8.91 14.41; H137 6.23 11.19 15.98; H140 1.92 7.91 14.22; Si160 2.04 9.32 16.07; H161 2.86 8.24 16.70; H162 2.67 10.65 16.26; C163 0.13 7.66 18.65; C164 -0.13 8.15 17.23; N165 0.54 9.40 16.90; C166 0.04 10.59 17.58; C167 -1.39 10.97 17.21; H168 1.20 7.54 18.83; H169 -0.27 8.36 19.39; H170 -0.36 6.70 18.82; H171 0.22 7.39 16.52; H172 -1.21 8.23 17.06; H173 0.11 10.48 18.67; H174 0.71 11.42 17.33; H175 -2.10 10.21 17.53; H176 -1.49 11.10 16.13; H177 -1.67 11.90 17.71; C178 4.88 10.00 18.79; C179 5.66 9.95 17.49; N180 5.89 11.28 16.93; C181 6.80 12.14 17.68; C182 8.21 11.59 17.91; H183 3.95 10.57 18.65; H184 5.45 10.47 19.59; H185 4.62 8.99 19.11; H186 6.60 9.38 17.65; H187 5.09 9.39 16.75; H188 6.86 13.09 17.13; H189 6.34 12.38 18.64; H190 8.20 10.71 18.55; H191 8.68 11.32 16.96; H192 8.84 12.34 18.39"}, "run_times": ["search for the step's paths with the learned potential PET-MAD and D3(BJ) (192 atoms): 8,107 s on 16 vCPUs (AMD EPYC).", "first guesses at the step's saddles with the learned potential PET-MAD and D3(BJ) (192 atoms): 801 s on 16 vCPUs (AMD EPYC).", "searches for saddles and their ends with a learned potential, and not DFT, 3 runs (192 atoms): 39 to 417 s each on one shared H100.", "turning groups about their bonds, with no energies: 4 s on 4 vCPUs (AMD EPYC).", "relaxations with a learned potential, and not DFT, 2 runs (176 to 192 atoms): 47 to 64 s each on one shared H100.", "checks of the proposed structures with the learned potential PET-MAD and D3(BJ), 2 runs (192 atoms): 93 to 494 s each on 8 vCPUs (AMD EPYC, Intel Xeon).", "r²SCAN+rVV10 relaxation in our DFT code, with the learned potential PET-MAD choosing the steps, 12 runs (159 to 192 atoms): 35 to 116 s each on 16 vCPUs (AMD EPYC, AMD EPYC 9755).", "r²SCAN+rVV10 single point in our DFT code, with a search for lower electronic states, 15 runs (159 to 192 atoms): 53 to 143 s each on 16 vCPUs (AMD EPYC, AMD EPYC 9755, Intel Xeon).", "r²SCAN+rVV10 relaxation of a molecule in our DFT code, with the learned potential PET-MAD choosing the steps (33 atoms): 35 s on 16 vCPUs (AMD EPYC).", "r²SCAN+rVV10 single point of a molecule in our DFT code, with a search for lower electronic states (33 atoms): 39 s on 16 vCPUs (AMD EPYC).", "r²SCAN+rVV10 search for saddles and their ends in our DFT code, with the learned potential PET-MAD choosing the steps (192 atoms): 2,048 s on 16 vCPUs (AMD EPYC).", "search for the lowest product with the learned potential PET-MAD and D3(BJ) (192 atoms): 998 s on 16 vCPUs (AMD EPYC).", "r²SCAN+rVV10 relaxation of a molecule in our DFT code, with the learned potential PET-MAD choosing the steps, 2 runs (16 atoms): 37 to 47 s each on 8 vCPUs (AMD EPYC).", "r²SCAN+rVV10 single point of a molecule in our DFT code, with a search for lower electronic states, 2 runs (16 atoms): 40 to 49 s each on 8 vCPUs (AMD EPYC).", "rev-vdW-DF2 single point in our DFT code, with a search for lower electronic states, 2 runs (159 to 176 atoms): 37 to 81 s each on 16 vCPUs (AMD EPYC).", "RPBE single point in our DFT code, with a search for lower electronic states, 2 runs (159 to 176 atoms): 23 to 39 s each on 16 vCPUs (AMD EPYC).", "HSE06-D3(BJ) single point in our DFT code, with a search for lower electronic states, 2 runs (159 to 176 atoms): 13 to 14 s each on one H200.", "ωB97M-V single point in our DFT code, with a search for lower electronic states, 2 runs (159 to 176 atoms): 23 to 33 s each on one H200.", "rev-vdW-DF2 single point of a molecule in our DFT code, with a search for lower electronic states (33 atoms): 30 s on 16 vCPUs (AMD EPYC).", "RPBE single point of a molecule in our DFT code, with a search for lower electronic states (33 atoms): 17 s on 16 vCPUs (AMD EPYC).", "HSE06-D3(BJ) single point of a molecule in our DFT code, with a search for lower electronic states (33 atoms): 14 s on one H200.", "ωB97M-V single point of a molecule in our DFT code, with a search for lower electronic states (33 atoms): 18 s on one H200.", "rev-vdW-DF2 single point of a molecule in our DFT code, with a search for lower electronic states (16 atoms): 36 s on 8 vCPUs (AMD EPYC).", "RPBE single point of a molecule in our DFT code, with a search for lower electronic states (16 atoms): 15 s on 8 vCPUs (AMD EPYC).", "HSE06-D3(BJ) single point of a molecule in our DFT code, with a search for lower electronic states (16 atoms): 41 s on 8 vCPUs (AMD EPYC).", "ωB97M-V single point of a molecule in our DFT code, with a search for lower electronic states (16 atoms): 82 s on 8 vCPUs (AMD EPYC).", "rev-vdW-DF2 single points on 5 structures in our DFT code, with a search for lower electronic states (192 atoms): 610 s on 16 vCPUs (AMD EPYC 9755).", "RPBE single points on 5 structures in our DFT code, with a search for lower electronic states (192 atoms): 373 s on 16 vCPUs (AMD EPYC 9755).", "HSE06-D3(BJ) single points on 5 structures in our DFT code, with a search for lower electronic states (192 atoms): 2,128 s on 16 vCPUs (AMD EPYC 9755).", "ωB97M-V single points on 5 structures in our DFT code, with a search for lower electronic states (192 atoms): 7,142 s on 16 vCPUs (AMD EPYC 9755).", "r²SCAN+rVV10 force constants by finite differences in our DFT code, 7 runs (33 to 192 atoms): 209 to 1,938 s each on 16 vCPUs (AMD EPYC, AMD EPYC 9755).", "r²SCAN+rVV10 force constants by finite differences in our DFT code (16 atoms): 314 s on 8 vCPUs (AMD EPYC).", "search for paths from the adsorbed complex with the learned potential PET-MAD and D3(BJ) (192 atoms): 1,684 s on 8 vCPUs (AMD EPYC 9755).", "single points of a molecule or a capped cluster in HSE06-D3(BJ), ωB97M-V, r²SCAN+rVV10, in a triple-zeta basis, in our DFT code, 8 runs (7 to 40 atoms): 6 to 78 s each on 8 vCPUs (AMD EPYC, AMD EPYC 9755).", "CCSD(T) of a molecule or a capped cluster in a triple-zeta basis, with MP2 in a quadruple-zeta one, in our DFT code, 2 runs (7 to 16 atoms): 10 to 49 s each on 8 vCPUs (AMD EPYC).", "CCSD(T) of a molecule or a capped cluster in a triple-zeta basis, with MP2 in a quadruple-zeta one, in our DFT code, 5 runs (33 to 40 atoms): 278 to 744 s each on 32 vCPUs (AMD EPYC, AMD EPYC 9755).", "CCSD(T) of a molecule or a capped cluster in a triple-zeta basis, with MP2 in a quadruple-zeta one, in our DFT code (24 atoms): 151 s on 16 vCPUs (AMD EPYC)."]}